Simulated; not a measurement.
{"material": "HfRu on InGaP₂(001)", "family": "metallic compounds on III–V and II–VI semiconductors", "design": {"semiconductor": "InGaP2", "face": "(001)", "contact": "HfRu"}, "name": "HfRu on InGaP₂(001)", "semiconductor": "InGaP2", "semiconductor_face": "(001)", "contact": "HfRu", "contact_structure": "relaxed from COD 1538250", "contact_space_group": "Pm-3m", "spin": "none, so any magnetic order is left out", "terminating_element": null, "segregated_element": null, "method": "Periodic cells of alternating semiconductor and contact, each with two interfaces and its own orientation of the contact, which takes the strain. The learned potential PET-MAD chose each cell's endings and arrangement. Our DFT code then relaxed all but the semiconductor's middle in r²SCAN (PAW, 480 eV). A barrier joins r²SCAN's Fermi level to the bulk's HSE06 band edges through the electrostatic potential in that middle, with spin–orbit coupling in the valence edge. It and the interface energy are means of the cell's two interfaces. The interface energy is against the bulk semiconductor and the strained contact, whose strain energy is the learned potential's, at the chemical potentials given, which are in the middle of any range that is left free, and against the pure element for any added atoms. That with no reservoir has each cell at the potentials that favour it least, of those that the two crystals allow with the difference between the two mixed elements held as given. A relaxation has settled once its forces are under 0.12 eV/Å and the next step promises under 0.03 eV, or once they are under 0.35 eV/Å and two steps have gained under 0.03 eV.", "check_against_measurements": {"summary": "This method failed its comparison with measurements on such contacts. Against 47 published barriers of cleanly laid contacts on III–V crystals, nearly all pure metals and two on an antimony-covered face, it was 0.30 eV off (root mean square), and 0.19 eV too low on average. The difference between two contacts on one crystal was 0.22 eV off, which is worse than the 0.17 eV of predicting none, though the difference between two semiconductors under one metal did beat that. These compounds, the ordered alloys and interface energies are unchecked. So these values are this method's, and aren't known to be a real contact's.", "properties": {}}, "notes": ["every interface is clean and at 0 K; the search lets the outer 3 to 4 Å of each crystal mix, which for a reactive metal can take up most or all of the contact, as that may be only 11 Å thick", "the search is short and can miss the lowest arrangement, and the barriers have no image lowering or band bending", "the k-mesh is shifted to leave out the zone's centre, so states at a band's very edge aren't sampled; a negative barrier means that the Fermi level lies in the band, and its size is rough", "VASP supplied the band edges' small steps from the k-mesh to the true extrema, and the spin–orbit shift", "the two mixed elements' chemical potentials differ as the energies of formation of InP and GaP do, or as nearly as the contact allows", "InGaP₂ is an ordered crystal, which stands for the alloy with equal parts"], "caution": "Some of these results are doubtful; see the notes after them.", "electron_barrier_eV": 0.76, "hole_barrier_eV": 0.97, "hse06_band_gap_eV": 1.73, "interface_energy_J_per_m2": 0.7, "interface_energy_with_no_reservoir_J_per_m2": 1.4, "values_are": "means over the cells", "cells_without_a_result": 0, "barrier_standard_error_eV": 0.12, "barrier_standard_error_is": "from the difference between a cell's two interfaces", "chemical_potentials_against_the_elements_eV": {"In": -0.35, "Ga": -0.64, "P": -0.35, "Hf": -0.86, "Ru": -0.86}, "cells": [{"contact_face": "(100)", "contact_strains_percent": [-2.1, -2.1], "area_angstrom2": 80.1, "formula": "Ga20Hf39In20P48Ru32", "electron_barrier_eV": 0.84, "hole_barrier_eV": 0.89, "interface_energy_J_per_m2": 0.53, "rough_electron_barriers_at_the_semiconductors_upper_and_lower_faces_from_the_field_in_its_middle_eV": [0.75, 0.93], "k_mesh": [4, 4, 1], "largest_force_eV_per_angstrom": 0.107, "relaxation_settled": true, "thickest_mixed_layer_angstrom": 0.8, "contact_atoms": 71, "contact_atoms_over_3.6_angstrom_from_the_semiconductors": 42, "structure_from_the_learned_potential": {"lattice_angstrom": [[4.002, 8.004, 0.0], [-8.004, 4.002, 0.0], [-2.255, -1.44, 39.648]], "species": ["Hf", "Hf", "Hf", "Hf", "Hf", "Hf", "Hf", "Hf", "Ru", "Ru", "Ru", "Ru", "Ru", "Ru", "Ru", "Ru", "P", "Hf", "Hf", "Hf", "Hf", "Hf", "Hf", "Hf", "P", "P", "P", "P", "P", "In", "In", "In", "In", "In", "P", "P", "P", "P", "P", "Ga", "Ga", "Ga", "Ga", "Ga", "P", "P", "P", "P", "P", "In", "In", "In", "In", "In", "P", "P", "P", "P", "P", "Ga", "Ga", "Ga", "Ga", "Ga", "P", "P", "P", "P", "P", "In", "In", "In", "In", "In", "P", "P", "P", "P", "P", "Ga", "Ga", "Ga", "Ga", "Ga", "P", "P", "P", "P", "P", "In", "In", "In", "In", "In", "P", "P", "P", "P", "P", "Ga", "Ga", "Ga", "Ga", "Ga", "P", "P", "P", "P", "P", "P", "P", "Hf", "Hf", "Hf", "Hf", "Hf", "Hf", "Hf", "Hf", "Ru", "Ru", "Ru", "Ru", "Ru", "Ru", "Ru", "Ru", "Hf", "Hf", "Hf", "Hf", "Hf", "Hf", "Hf", "Hf", "Ru", "Ru", "Ru", "Ru", "Ru", "Ru", "Ru", "Ru", "Hf", "Hf", "Hf", "Hf", "Hf", "Hf", "Hf", "Hf", "Ru", "Ru", "Ru", "Ru", "Ru", "Ru", "Ru", "Ru"], "cartesian_positions_angstrom": [[0.103, 3.209, -16.445], [2.097, 7.211, -16.374], [-3.902, 5.212, -16.358], [-2.926, 2.205, -16.321], [-0.914, 6.228, -16.319], [-6.9, 4.197, -16.306], [-4.887, 8.215, -16.299], [-1.914, 9.212, -16.238], [-1.847, 4.186, -14.786], [-5.937, 6.232, -14.743], [-0.888, 1.26, -14.739], [1.077, 5.168, -14.732], [0.091, 8.211, -14.667], [-3.924, 10.224, -14.644], [-4.901, 3.235, -14.634], [-2.919, 7.175, -14.628], [0.13, 3.197, -13.568], [2.081, 7.238, -13.191], [-3.86, 5.191, -13.077], [-1.94, 9.213, -12.886], [-2.639, 2.343, -12.846], [-0.83, 5.864, -12.852], [-7.01, 4.619, -12.839], [-5.303, 8.084, -12.749], [-4.016, 10.336, -12.005], [-4.957, 3.298, -11.987], [0.158, 8.143, -12.001], [-3.004, 7.199, -11.921], [-1.863, 4.223, -11.158], [-6.048, 6.287, -10.204], [1.959, 5.38, -10.022], [-1.871, 1.846, -9.954], [-1.951, 9.619, -9.822], [-2.101, 6.075, -9.502], [-4.071, 9.985, -8.397], [0.091, 2.007, -8.373], [0.109, 6.061, -8.318], [-3.907, 2.001, -8.34], [-4.242, 6.04, -8.291], [-4.031, 4.001, -7.033], [-4.044, 8.042, -6.996], [0.03, -0.01, -7.078], [-0.013, 4.009, -7.034], [0.071, 8.053, -6.985], [-6.013, 3.984, -5.719], [1.972, 4.01, -5.696], [2.062, 8.011, -5.708], [-2.016, 4.007, -5.734], [-1.991, 8.0, -5.735], [-2.001, 10.005, -4.164], [-6.003, 6.003, -4.164], [2.001, 6.003, -4.164], [-2.001, 2.001, -4.164], [-2.001, 6.003, -4.164], [0.0, 10.005, -2.616], [-4.002, 6.003, -2.616], [-4.002, 10.005, -2.616], [0.0, 2.001, -2.616], [0.0, 6.003, -2.616], [-4.002, 4.002, -1.308], [-4.002, 8.004, -1.308], [0.0, 0.0, -1.308], [0.0, 4.002, -1.308], [0.0, 8.004, -1.308], [-6.003, 4.002, 0.0], [2.001, 4.002, 0.0], [2.001, 8.004, 0.0], [-2.001, 4.002, 0.0], [-2.001, 8.004, 0.0], [-2.001, 10.005, 1.549], [-6.003, 6.003, 1.549], [2.001, 6.003, 1.549], [-2.001, 2.001, 1.549], [-2.001, 6.003, 1.549], [0.0, 10.005, 3.098], [-4.002, 6.003, 3.098], [-4.002, 10.005, 3.098], [0.0, 2.001, 3.098], [0.0, 6.003, 3.098], [-4.002, 4.002, 4.406], [-4.002, 8.004, 4.406], [0.0, 0.0, 4.406], [0.0, 4.002, 4.406], [0.0, 8.004, 4.406], [-5.996, 3.978, 5.694], [2.01, 4.043, 5.7], [2.004, 8.047, 5.73], [-2.013, 3.973, 5.743], [-2.007, 7.942, 5.716], [-5.973, 6.017, 7.177], [-1.977, 9.956, 7.213], [2.024, 6.051, 7.255], [-2.071, 5.954, 7.312], [-2.007, 2.006, 7.355], [-0.002, 6.017, 8.782], [-3.959, 10.052, 8.785], [0.093, 2.056, 8.799], [-4.094, 5.918, 8.871], [-0.051, 9.95, 8.897], [-7.348, 4.051, 9.971], [-4.08, 8.02, 10.02], [0.264, 4.077, 10.074], [-4.844, 3.909, 10.074], [-0.298, 7.928, 10.144], [-2.279, 7.486, 11.418], [2.184, 4.714, 11.498], [-1.143, 3.892, 11.917], [-0.135, 0.628, 12.176], [0.802, 7.701, 12.28], [-4.23, 2.748, 12.316], [-5.125, 5.742, 12.494], [0.858, 2.896, 13.275], [-4.083, 7.824, 13.291], [-2.101, 1.791, 13.301], [2.79, 6.614, 13.366], [-3.043, 4.817, 13.369], [-1.212, 8.718, 13.472], [-6.215, 3.726, 13.496], [-0.192, 5.728, 13.519], [-4.138, 2.776, 15.075], [-0.176, 0.775, 15.074], [-5.156, 5.775, 15.083], [0.858, 7.769, 15.097], [-3.18, 9.75, 15.108], [1.813, 4.77, 15.13], [-2.141, 6.75, 15.152], [-1.167, 3.761, 15.166], [-2.151, 1.761, 16.7], [0.844, 2.765, 16.716], [-4.16, 7.771, 16.738], [2.842, 6.771, 16.734], [-3.161, 4.769, 16.74], [-6.169, 3.774, 16.741], [-1.156, 8.772, 16.762], [-0.156, 5.77, 16.789], [-0.157, 0.766, 18.389], [-3.162, 9.77, 18.408], [-4.162, 2.769, 18.375], [0.844, 7.772, 18.4], [1.85, 4.766, 18.416], [-5.162, 5.773, 18.39], [-2.166, 6.775, 18.422], [-1.158, 3.766, 18.407], [2.847, 6.768, 20.035], [-4.161, 7.773, 20.055], [-1.162, 8.773, 20.035], [-0.157, 5.769, 20.035], [0.846, 2.77, 20.03], [-6.162, 3.77, 20.019], [-3.16, 4.773, 20.029], [-2.156, 1.769, 19.988], [-0.153, 0.768, 21.645], [-3.164, 9.769, 21.686], [-4.161, 2.77, 21.633], [0.844, 7.772, 21.649], [1.849, 4.766, 21.695], [-5.16, 5.777, 21.676], [-2.168, 6.776, 21.69], [-1.156, 3.77, 21.652]]}, "structure_relaxed_in_r2scan": {"lattice_angstrom": [[4.002, 8.004, 0.0], [-8.004, 4.002, 0.0], [-2.263, -1.436, 39.656]], "species": ["Hf", "Hf", "Hf", "Hf", "Hf", "Hf", "Hf", "Hf", "Ru", "Ru", "Ru", "Ru", "Ru", "Ru", "Ru", "Ru", "P", "Hf", "Hf", "Hf", "Hf", "Hf", "Hf", "Hf", "P", "P", "P", "P", "P", "In", "In", "In", "In", "In", "P", "P", "P", "P", "P", "Ga", "Ga", "Ga", "Ga", "Ga", "P", "P", "P", "P", "P", "In", "In", "In", "In", "In", "P", "P", "P", "P", "P", "Ga", "Ga", "Ga", "Ga", "Ga", "P", "P", "P", "P", "P", "In", "In", "In", "In", "In", "P", "P", "P", "P", "P", "Ga", "Ga", "Ga", "Ga", "Ga", "P", "P", "P", "P", "P", "In", "In", "In", "In", "In", "P", "P", "P", "P", "P", "Ga", "Ga", "Ga", "Ga", "Ga", "P", "P", "P", "P", "P", "P", "P", "Hf", "Hf", "Hf", "Hf", "Hf", "Hf", "Hf", "Hf", "Ru", "Ru", "Ru", "Ru", "Ru", "Ru", "Ru", "Ru", "Hf", "Hf", "Hf", "Hf", "Hf", "Hf", "Hf", "Hf", "Ru", "Ru", "Ru", "Ru", "Ru", "Ru", "Ru", "Ru", "Hf", "Hf", "Hf", "Hf", "Hf", "Hf", "Hf", "Hf", "Ru", "Ru", "Ru", "Ru", "Ru", "Ru", "Ru", "Ru"], "cartesian_positions_angstrom": [[0.107, 3.189, -16.442], [2.099, 7.2, -16.373], [-3.902, 5.192, -16.346], [-2.93, 2.184, -16.298], [-0.908, 6.218, -16.315], [-6.897, 4.172, -16.291], [-4.881, 8.208, -16.291], [-1.906, 9.198, -16.206], [-1.834, 4.164, -14.814], [-5.93, 6.214, -14.765], [-0.888, 1.241, -14.755], [1.088, 5.158, -14.743], [0.105, 8.172, -14.696], [-3.94, 10.211, -14.668], [-4.898, 3.218, -14.691], [-2.926, 7.159, -14.685], [0.12, 3.184, -13.609], [2.091, 7.227, -13.218], [-3.835, 5.169, -13.087], [-1.948, 9.194, -12.834], [-2.625, 2.324, -12.828], [-0.846, 5.871, -12.902], [-6.966, 4.625, -12.861], [-5.295, 8.049, -12.779], [-4.017, 10.358, -11.977], [-4.923, 3.284, -12.03], [0.174, 8.123, -11.988], [-3.023, 7.171, -11.932], [-1.843, 4.239, -11.188], [-6.1, 6.211, -10.241], [2.02, 5.318, -9.962], [-1.921, 1.893, -9.895], [-1.964, 9.536, -9.839], [-2.096, 6.048, -9.486], [-4.035, 9.986, -8.356], [0.083, 2.019, -8.36], [0.119, 6.07, -8.326], [-3.958, 2.017, -8.324], [-4.265, 6.06, -8.311], [-4.046, 4.024, -7.038], [-4.038, 8.041, -6.981], [0.017, 0.003, -7.068], [-0.017, 4.015, -7.028], [0.066, 8.058, -6.983], [-6.02, 3.992, -5.712], [1.97, 4.01, -5.686], [2.051, 8.013, -5.699], [-2.027, 4.016, -5.735], [-1.989, 7.997, -5.725], [-2.001, 10.005, -4.164], [-6.003, 6.003, -4.164], [2.001, 6.003, -4.164], [-2.001, 2.001, -4.164], [-2.001, 6.003, -4.164], [0.0, 10.005, -2.616], [-4.002, 6.003, -2.616], [-4.002, 10.005, -2.616], [0.0, 2.001, -2.616], [0.0, 6.003, -2.616], [-4.002, 4.002, -1.308], [-4.002, 8.004, -1.308], [0.0, 0.0, -1.308], [0.0, 4.002, -1.308], [0.0, 8.004, -1.308], [-6.003, 4.002, 0.0], [2.001, 4.002, 0.0], [2.001, 8.004, 0.0], [-2.001, 4.002, 0.0], [-2.001, 8.004, 0.0], [-2.001, 10.005, 1.549], [-6.003, 6.003, 1.549], [2.001, 6.003, 1.549], [-2.001, 2.001, 1.549], [-2.001, 6.003, 1.549], [0.0, 10.005, 3.098], [-4.002, 6.003, 3.098], [-4.002, 10.005, 3.098], [0.0, 2.001, 3.098], [0.0, 6.003, 3.098], [-4.002, 4.002, 4.406], [-4.002, 8.004, 4.406], [0.0, 0.0, 4.406], [0.0, 4.002, 4.406], [0.0, 8.004, 4.406], [-5.993, 3.978, 5.698], [2.013, 4.042, 5.703], [2.006, 8.048, 5.716], [-2.009, 3.984, 5.731], [-2.007, 7.947, 5.709], [-5.952, 6.017, 7.189], [-1.969, 9.95, 7.223], [2.043, 6.06, 7.252], [-2.066, 5.96, 7.306], [-1.985, 2.011, 7.336], [0.012, 6.035, 8.762], [-3.952, 10.074, 8.79], [0.101, 2.077, 8.791], [-4.065, 5.934, 8.88], [-0.013, 9.949, 8.883], [-7.316, 4.082, 9.967], [-4.085, 8.047, 10.025], [0.235, 4.098, 10.059], [-4.814, 3.896, 10.062], [-0.301, 7.941, 10.125], [-2.26, 7.574, 11.384], [2.168, 4.691, 11.474], [-1.148, 3.898, 11.914], [-0.147, 0.592, 12.156], [0.787, 7.655, 12.292], [-4.258, 2.734, 12.271], [-5.126, 5.75, 12.555], [0.854, 2.926, 13.278], [-4.068, 7.8, 13.315], [-2.104, 1.786, 13.286], [2.784, 6.581, 13.382], [-3.052, 4.774, 13.424], [-1.227, 8.727, 13.487], [-6.229, 3.73, 13.525], [-0.224, 5.723, 13.523], [-4.166, 2.761, 15.106], [-0.176, 0.757, 15.105], [-5.159, 5.764, 15.152], [0.845, 7.763, 15.125], [-3.184, 9.75, 15.142], [1.797, 4.754, 15.157], [-2.158, 6.746, 15.176], [-1.197, 3.738, 15.198], [-2.167, 1.75, 16.685], [0.832, 2.76, 16.711], [-4.177, 7.756, 16.736], [2.827, 6.751, 16.726], [-3.177, 4.76, 16.746], [-6.18, 3.763, 16.734], [-1.174, 8.759, 16.751], [-0.173, 5.757, 16.777], [-0.169, 0.754, 18.386], [-3.171, 9.762, 18.418], [-4.168, 2.76, 18.382], [0.83, 7.763, 18.392], [1.841, 4.759, 18.431], [-5.175, 5.763, 18.411], [-2.178, 6.766, 18.434], [-1.16, 3.759, 18.422], [2.839, 6.754, 20.039], [-4.168, 7.764, 20.07], [-1.171, 8.763, 20.045], [-0.166, 5.76, 20.035], [0.838, 2.765, 20.037], [-6.169, 3.761, 20.026], [-3.163, 4.763, 20.038], [-2.162, 1.76, 19.988], [-0.158, 0.757, 21.636], [-3.171, 9.755, 21.694], [-4.17, 2.76, 21.628], [0.84, 7.762, 21.639], [1.845, 4.755, 21.704], [-5.161, 5.77, 21.686], [-2.171, 6.771, 21.694], [-1.163, 3.758, 21.656]]}}, {"contact_face": "(111)", "contact_strains_percent": [5.1, 1.1], "area_angstrom2": 96.1, "formula": "Ga24Hf35In24P56Ru31", "electron_barrier_eV": 0.68, "hole_barrier_eV": 1.05, "interface_energy_J_per_m2": 0.86, "rough_electron_barriers_at_the_semiconductors_upper_and_lower_faces_from_the_field_in_its_middle_eV": [0.47, 0.9], "k_mesh": [4, 2, 1], "largest_force_eV_per_angstrom": 0.098, "relaxation_settled": true, "thickest_mixed_layer_angstrom": 0.0, "contact_atoms": 66, "contact_atoms_over_3.6_angstrom_from_the_semiconductors": 36, "structure_from_the_learned_potential": {"lattice_angstrom": [[-8.004, 0.0, 0.0], [-4.002, -12.006, 0.0], [2.26, -1.181, 36.676]], "species": ["Ru", "Ru", "Ru", "Ru", "Ru", "Hf", "Hf", "Hf", "Hf", "Hf", "Ru", "Ru", "Ru", "Ru", "Ru", "Hf", "Hf", "Hf", "Hf", "Hf", "P", "P", "P", "P", "P", "P", "P", "P", "In", "In", "In", "In", "In", "In", "P", "P", "P", "P", "P", "P", "Ga", "Ga", "Ga", "Ga", "Ga", "Ga", "P", "P", "P", "P", "P", "P", "In", "In", "In", "In", "In", "In", "P", "P", "P", "P", "P", "P", "Ga", "Ga", "Ga", "Ga", "Ga", "Ga", "P", "P", "P", "P", "P", "P", "In", "In", "In", "In", "In", "In", "P", "P", "P", "P", "P", "P", "Ga", "Ga", "Ga", "Ga", "Ga", "Ga", "P", "P", "P", "P", "P", "P", "In", "In", "In", "In", "In", "In", "P", "P", "P", "P", "P", "P", "Ga", "Ga", "Ga", "Ga", "Ga", "Ga", "P", "P", "P", "P", "P", "P", "Ru", "Hf", "Hf", "Hf", "Hf", "Hf", "Ru", "Ru", "Ru", "Ru", "Ru", "Hf", "Hf", "Hf", "Hf", "Hf", "Ru", "Ru", "Ru", "Ru", "Ru", "Hf", "Hf", "Hf", "Hf", "Hf", "Ru", "Ru", "Ru", "Ru", "Ru", "Hf", "Hf", "Hf", "Hf", "Hf", "Ru", "Ru", "Ru", "Ru", "Ru", "Hf", "Hf", "Hf", "Hf", "Hf"], "cartesian_positions_angstrom": [[-10.557, -9.861, -15.709], [-6.524, -2.622, -15.652], [-2.559, -0.274, -15.63], [-6.606, -7.444, -15.677], [-2.582, -5.091, -15.63], [-7.913, -5.068, -14.915], [-7.865, -9.834, -14.735], [-7.925, -0.218, -14.702], [-3.832, -2.674, -14.643], [-4.016, -7.431, -14.676], [-5.155, -9.917, -14.034], [-5.203, -0.155, -13.99], [-9.348, -7.575, -14.027], [-5.342, -5.021, -13.94], [-1.124, -2.829, -13.838], [-10.534, -9.851, -12.936], [-6.334, -2.35, -12.804], [-2.266, -5.306, -12.78], [-6.867, -7.181, -12.774], [-2.726, -0.19, -12.679], [-7.624, -4.537, -12.387], [-0.388, -1.092, -12.29], [-4.607, -8.459, -12.173], [-6.522, -9.626, -12.104], [-2.691, -2.771, -12.06], [-4.477, -4.081, -11.967], [-9.164, -11.964, -11.649], [-9.242, -7.699, -11.665], [-6.043, -6.176, -10.07], [-9.854, -9.902, -9.962], [-5.932, -1.963, -9.902], [-1.971, -5.838, -9.848], [-2.031, -1.534, -9.779], [-6.01, -10.648, -9.761], [-3.931, -10.011, -8.432], [-4.055, -6.008, -8.384], [-7.98, -2.008, -8.356], [-7.969, -9.982, -8.298], [-7.964, -5.956, -8.312], [-4.013, -2.017, -8.261], [-7.993, -7.956, -7.013], [-8.011, -3.993, -7.004], [-4.004, -8.001, -7.071], [-4.023, -4.042, -7.015], [-8.028, -11.998, -6.984], [0.05, 0.011, -7.046], [-10.013, -8.007, -5.733], [-2.015, -4.005, -5.715], [-5.985, -8.007, -5.723], [-6.012, -4.001, -5.702], [-10.009, -12.005, -5.692], [-5.978, -12.0, -5.738], [-10.005, -10.005, -4.164], [-2.001, -6.003, -4.164], [-6.003, -10.005, -4.164], [-6.003, -6.003, -4.164], [-6.003, -2.001, -4.164], [-2.001, -2.001, -4.164], [-8.004, -10.005, -2.616], [-8.004, -6.003, -2.616], [-4.002, -10.005, -2.616], [-4.002, -6.003, -2.616], [-4.002, -2.001, -2.616], [-8.004, -2.001, -2.616], [-8.004, -8.004, -1.308], [-8.004, -4.002, -1.308], [-4.002, -8.004, -1.308], [-4.002, -4.002, -1.308], [-8.004, -12.006, -1.308], [0.0, 0.0, -1.308], [-10.005, -8.004, 0.0], [-2.001, -4.002, 0.0], [-6.003, -8.004, 0.0], [-6.003, -4.002, 0.0], [-10.005, -12.006, 0.0], [-6.003, -12.006, 0.0], [-10.005, -10.005, 1.549], [-2.001, -6.003, 1.549], [-6.003, -10.005, 1.549], [-6.003, -6.003, 1.549], [-6.003, -2.001, 1.549], [-2.001, -2.001, 1.549], [-8.004, -10.005, 3.098], [-8.004, -6.003, 3.098], [-4.002, -10.005, 3.098], [-4.002, -6.003, 3.098], [-4.002, -2.001, 3.098], [-8.004, -2.001, 3.098], [-8.004, -8.004, 4.406], [-8.004, -4.002, 4.406], [-4.002, -8.004, 4.406], [-4.002, -4.002, 4.406], [-8.004, -12.006, 4.406], [0.0, 0.0, 4.406], [-9.992, -8.02, 5.71], [-2.0, -3.993, 5.723], [-6.011, -8.061, 5.746], [-6.014, -4.033, 5.694], [-9.998, -11.963, 5.713], [-6.004, -11.987, 5.754], [-6.031, -1.999, 7.155], [-2.021, -6.015, 7.219], [-6.058, -6.031, 7.227], [-1.994, -1.994, 7.268], [-9.885, -9.98, 7.297], [-5.99, -10.025, 7.374], [-4.073, -2.111, 8.722], [-4.044, -6.007, 8.767], [-3.89, -9.905, 8.834], [-7.954, -1.969, 8.802], [-8.052, -6.05, 8.809], [-7.983, -10.115, 9.03], [-4.031, -4.067, 10.097], [-11.866, -11.918, 10.069], [-8.059, -4.008, 10.046], [-4.072, -7.855, 10.183], [-4.09, -0.342, 10.255], [-8.135, -8.027, 10.23], [-1.94, -3.534, 11.443], [-5.642, -11.454, 11.531], [-10.104, -7.692, 11.689], [-6.102, -0.119, 11.757], [-6.291, -7.764, 11.874], [-6.447, -4.324, 11.854], [-2.748, -1.409, 12.214], [-8.152, -1.536, 12.721], [-8.346, -6.032, 12.66], [-8.088, -10.897, 12.746], [-4.256, -9.057, 12.701], [-4.194, -3.718, 12.847], [-5.647, -6.136, 13.572], [-5.453, -1.419, 13.749], [-1.599, -3.798, 13.776], [-9.557, -8.716, 13.745], [-5.507, -11.182, 13.832], [-6.911, -8.58, 14.476], [-2.974, -6.293, 14.446], [-10.818, -11.111, 14.528], [-6.924, -3.799, 14.549], [-2.874, -1.409, 14.755], [-4.258, -3.864, 15.519], [-8.188, -1.469, 15.506], [-8.196, -11.002, 15.487], [-4.265, -8.67, 15.388], [-8.275, -6.208, 15.383], [-9.592, -8.635, 16.387], [-5.61, -6.226, 16.336], [-1.59, -3.884, 16.465], [-5.589, -1.45, 16.45], [-5.546, -11.008, 16.471], [-2.94, -6.257, 17.25], [-6.936, -3.859, 17.333], [-2.915, -1.448, 17.401], [-10.908, -11.029, 17.288], [-6.932, -8.61, 17.27], [-8.271, -11.046, 18.254], [-4.274, -8.605, 18.234], [-8.278, -6.235, 18.244], [-4.283, -3.85, 18.272], [-8.263, -1.454, 18.278], [-9.643, -8.618, 19.163], [-5.626, -6.232, 19.105], [-1.595, -3.858, 19.219], [-5.629, -1.446, 19.181], [-5.6, -11.038, 19.19], [-2.946, -1.451, 20.074], [-10.954, -11.026, 20.047], [-7.003, -8.668, 20.021], [-2.938, -6.211, 20.093], [-6.958, -3.812, 20.128]]}, "structure_relaxed_in_r2scan": {"lattice_angstrom": [[-8.004, 0.0, 0.0], [-4.002, -12.006, 0.0], [2.268, -1.175, 36.643]], "species": ["Ru", "Ru", "Ru", "Ru", "Ru", "Hf", "Hf", "Hf", "Hf", "Hf", "Ru", "Ru", "Ru", "Ru", "Ru", "Hf", "Hf", "Hf", "Hf", "Hf", "P", "P", "P", "P", "P", "P", "P", "P", "In", "In", "In", "In", "In", "In", "P", "P", "P", "P", "P", "P", "Ga", "Ga", "Ga", "Ga", "Ga", "Ga", "P", "P", "P", "P", "P", "P", "In", "In", "In", "In", "In", "In", "P", "P", "P", "P", "P", "P", "Ga", "Ga", "Ga", "Ga", "Ga", "Ga", "P", "P", "P", "P", "P", "P", "In", "In", "In", "In", "In", "In", "P", "P", "P", "P", "P", "P", "Ga", "Ga", "Ga", "Ga", "Ga", "Ga", "P", "P", "P", "P", "P", "P", "In", "In", "In", "In", "In", "In", "P", "P", "P", "P", "P", "P", "Ga", "Ga", "Ga", "Ga", "Ga", "Ga", "P", "P", "P", "P", "P", "P", "Ru", "Hf", "Hf", "Hf", "Hf", "Hf", "Ru", "Ru", "Ru", "Ru", "Ru", "Hf", "Hf", "Hf", "Hf", "Hf", "Ru", "Ru", "Ru", "Ru", "Ru", "Hf", "Hf", "Hf", "Hf", "Hf", "Ru", "Ru", "Ru", "Ru", "Ru", "Hf", "Hf", "Hf", "Hf", "Hf", "Ru", "Ru", "Ru", "Ru", "Ru", "Hf", "Hf", "Hf", "Hf", "Hf"], "cartesian_positions_angstrom": [[-10.577, -9.861, -15.708], [-6.548, -2.609, -15.645], [-2.569, -0.264, -15.641], [-6.637, -7.43, -15.694], [-2.613, -5.101, -15.654], [-7.971, -5.105, -14.925], [-7.882, -9.797, -14.74], [-7.947, -0.216, -14.681], [-3.858, -2.683, -14.684], [-4.052, -7.42, -14.691], [-5.136, -9.925, -14.026], [-5.214, -0.114, -13.973], [-9.415, -7.576, -14.018], [-5.391, -5.004, -13.918], [-1.15, -2.871, -13.853], [-10.549, -9.848, -12.947], [-6.375, -2.38, -12.835], [-2.274, -5.296, -12.751], [-6.876, -7.185, -12.758], [-2.783, -0.209, -12.693], [-7.639, -4.567, -12.385], [-0.432, -1.147, -12.297], [-4.66, -8.5, -12.134], [-6.598, -9.659, -12.138], [-2.749, -2.77, -12.055], [-4.511, -4.13, -11.935], [-9.207, -11.998, -11.643], [-9.235, -7.703, -11.682], [-6.016, -6.153, -10.074], [-9.849, -9.882, -9.968], [-5.921, -1.962, -9.884], [-1.979, -5.798, -9.841], [-1.977, -1.544, -9.815], [-6.012, -10.686, -9.774], [-3.934, -10.005, -8.436], [-4.054, -6.019, -8.367], [-7.961, -2.013, -8.344], [-7.965, -9.978, -8.301], [-7.954, -5.96, -8.322], [-3.974, -2.028, -8.286], [-7.985, -7.956, -7.018], [-7.996, -4.006, -7.007], [-3.997, -8.01, -7.064], [-4.012, -4.046, -7.018], [-8.02, -12.002, -7.0], [0.064, 0.018, -7.053], [-10.004, -8.006, -5.726], [-2.004, -4.001, -5.712], [-5.983, -8.009, -5.716], [-6.002, -3.999, -5.698], [-9.997, -12.005, -5.69], [-5.972, -11.999, -5.738], [-10.005, -10.005, -4.164], [-2.001, -6.003, -4.164], [-6.003, -10.005, -4.164], [-6.003, -6.003, -4.164], [-6.003, -2.001, -4.164], [-2.001, -2.001, -4.164], [-8.004, -10.005, -2.616], [-8.004, -6.003, -2.616], [-4.002, -10.005, -2.616], [-4.002, -6.003, -2.616], [-4.002, -2.001, -2.616], [-8.004, -2.001, -2.616], [-8.004, -8.004, -1.308], [-8.004, -4.002, -1.308], [-4.002, -8.004, -1.308], [-4.002, -4.002, -1.308], [-8.004, -12.006, -1.308], [0.0, 0.0, -1.308], [-10.005, -8.004, 0.0], [-2.001, -4.002, 0.0], [-6.003, -8.004, 0.0], [-6.003, -4.002, 0.0], [-10.005, -12.006, 0.0], [-6.003, -12.006, 0.0], [-10.005, -10.005, 1.549], [-2.001, -6.003, 1.549], [-6.003, -10.005, 1.549], [-6.003, -6.003, 1.549], [-6.003, -2.001, 1.549], [-2.001, -2.001, 1.549], [-8.004, -10.005, 3.098], [-8.004, -6.003, 3.098], [-4.002, -10.005, 3.098], [-4.002, -6.003, 3.098], [-4.002, -2.001, 3.098], [-8.004, -2.001, 3.098], [-8.004, -8.004, 4.406], [-8.004, -4.002, 4.406], [-4.002, -8.004, 4.406], [-4.002, -4.002, 4.406], [-8.004, -12.006, 4.406], [0.0, 0.0, 4.406], [-9.985, -8.03, 5.707], [-2.0, -3.998, 5.716], [-6.015, -8.066, 5.746], [-6.017, -4.033, 5.689], [-9.993, -11.966, 5.719], [-6.005, -11.972, 5.751], [-6.025, -2.009, 7.174], [-2.008, -6.025, 7.226], [-6.075, -6.034, 7.232], [-1.996, -1.992, 7.264], [-9.854, -9.985, 7.322], [-5.989, -10.022, 7.413], [-4.06, -2.17, 8.72], [-4.047, -6.052, 8.744], [-3.864, -9.913, 8.838], [-7.966, -1.958, 8.8], [-8.054, -6.038, 8.825], [-7.971, -10.127, 9.086], [-4.042, -4.136, 10.084], [-11.812, -11.92, 10.076], [-8.103, -3.992, 10.039], [-4.106, -7.877, 10.187], [-4.059, -0.419, 10.264], [-8.155, -8.003, 10.293], [-1.961, -3.494, 11.465], [-5.55, -11.449, 11.588], [-10.122, -7.624, 11.754], [-6.05, -0.183, 11.742], [-6.27, -7.691, 11.906], [-6.57, -4.164, 11.909], [-2.734, -1.384, 12.24], [-8.107, -1.606, 12.68], [-8.366, -5.926, 12.678], [-8.073, -10.891, 12.748], [-4.262, -9.049, 12.73], [-4.235, -3.721, 12.805], [-5.632, -6.067, 13.598], [-5.404, -1.389, 13.771], [-1.638, -3.769, 13.787], [-9.552, -8.809, 13.75], [-5.52, -11.121, 13.862], [-6.923, -8.562, 14.49], [-2.979, -6.278, 14.441], [-10.816, -11.123, 14.541], [-6.93, -3.766, 14.615], [-2.864, -1.387, 14.775], [-4.25, -3.832, 15.526], [-8.191, -1.468, 15.51], [-8.191, -10.992, 15.518], [-4.277, -8.637, 15.424], [-8.304, -6.17, 15.412], [-9.603, -8.622, 16.372], [-5.614, -6.202, 16.335], [-1.598, -3.865, 16.479], [-5.586, -1.432, 16.45], [-5.553, -10.977, 16.486], [-2.962, -6.228, 17.258], [-6.947, -3.836, 17.342], [-2.919, -1.428, 17.397], [-10.922, -11.016, 17.288], [-6.946, -8.59, 17.268], [-8.291, -11.033, 18.229], [-4.282, -8.584, 18.218], [-8.297, -6.227, 18.228], [-4.298, -3.834, 18.258], [-8.263, -1.43, 18.263], [-9.664, -8.609, 19.135], [-5.648, -6.212, 19.075], [-1.614, -3.841, 19.2], [-5.626, -1.421, 19.156], [-5.617, -11.016, 19.168], [-2.961, -1.426, 20.053], [-10.954, -11.015, 20.022], [-7.029, -8.665, 19.978], [-2.964, -6.205, 20.053], [-6.964, -3.799, 20.1]]}}], "notes_on_the_results": {"notes": ["in cells 1 and 2 the two interfaces together are rich in the semiconductor's anions, as the search could choose among a face's endings and add atoms; a real contact with fewer to draw on could have another barrier", "the search could add or remove atoms at the chemical potentials given, as if from a reservoir, and the interface energy includes what that gained; had the two crystals been their only source, with pure elements left over or the alloy's proportions shifted, the same cells would give 1.40 J/m², or less if those elements reacted in turn", "along (001) this ordered alloy is a stack of pure planes, and the search tried only three of each face's four endings, so which parent compound's layer meets the contact, and a surplus of up to a plane, may come from that limit or from only a slight preference"]}, "run_times": ["structure search with the learned potential PET-MAD, 2 runs (159 to 170 atoms): 545 to 661 s each on 16 vCPUs (AMD EPYC, Intel Xeon).", "r²SCAN relaxation in our DFT code, 2 runs (159 to 170 atoms): 268 to 352 s each on 16 vCPUs (Intel Xeon).", "r²SCAN single point in our DFT code (159 atoms): 1,521 s on 60 vCPUs (Intel Xeon).", "r²SCAN single point in our DFT code (170 atoms): 507 s on 16 vCPUs (Intel Xeon)."]}